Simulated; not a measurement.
{"formula": "C7H5N", "space_group": "Pc", "property": "band gap", "method": {"name": "HSE06, without phonons or spin–orbit coupling, but for the values that name the coupling", "program": "dft", "known_error": "In our tests on crystals of molecules or rare-gas atoms, HSE06's gap was 2 to 4.6 eV narrower than our G₀W₀'s and 3.8 narrower than one measured band gap, though 0.3 above one edge of absorption."}, "notes": ["HSE06's band edges were sought on its k-mesh, at points where the ground state's bands lie at or near their edges, and where its own levels pointed to a narrower gap. So a place that symmetry doesn't fix is usually taken from those bands, and is only rough.", "Coordinates of k are in the reciprocal axes of the conventional cell."], "values": {"band_gap_eV": 4.45, "gap_type": "indirect", "valence_top_at": "near k = (0.13, 0.5, −0.01)", "conduction_bottom_at": "zone-boundary point k = (0.5, 0.5, 0)", "least_direct_gap_eV": 4.59, "least_direct_gap_at": "zone-boundary point k = (0.5, 0.5, 0)", "band_gap_with_spin_orbit_eV": 4.45}, "structure": {"cell": {"a": 3.703, "b": 5.894, "c": 12.044, "beta": 95.31}, "sites": [["C", "2a", 0, 0.0143, 0], ["C", "2a", 0.1527, 0.1219, 0.5629], ["C", "2a", 0.3242, 0.2762, 0.6411], ["C", "2a", 0.3761, 0.2164, 0.7543], ["C", "2a", 0.4441, 0.4905, 0.6105], ["C", "2a", 0.6047, 0.3682, 0.1927], ["C", "2a", 0.6434, 0.4435, 0.3024], ["H", "2a", 0.2864, 0.0513, 0.7813], ["H", "2a", 0.4119, 0.4552, 0.024], ["H", "2a", 0.7017, 0.202, 0.1711], ["H", "2a", 0.7696, 0.337, 0.3687], ["H", "2a", 0.8536, 0.1363, 0.9468], ["N", "2a", 0.5318, 0.3518, 0.8329]], "relaxed_in": "r²SCAN+rVV10", "starting_structure": "a measured one from the Crystallography Open Database"}, "ground_state": {"method": "r²SCAN+rVV10", "program": "dft", "energy_above_hull_meV_per_atom": 366, "band_gap_eV": 3.65, "magnetic_order": "none"}, "notes_on_the_results": {"notes": ["Spin–orbit coupling doesn't change the gap in r²SCAN on this structure, and so is taken not to change HSE06's.", "The remaining notes are on the crystal's structure and ground state.", "Its volume ends 6% smaller than in the measured structure from which it began. The calculation leaves out thermal and zero-point expansion."]}, "run_times": {"this_property": ["HSE06 single point with band energies (26 atoms, 24 k-points, bands at 7 k-points): 18 s on 16 vCPUs (AMD EPYC).", "r²SCAN single point (26 atoms, 36 k-points): 14 s on 4 vCPUs (AMD EPYC).", "r²SCAN single point (26 atoms, 160 k-points): 9 s on 16 vCPUs (AMD EPYC).", "r²SCAN single point with band energies, 2 runs (26 atoms, 36 k-points): 7 s (bands at 31 k-points) and 13 s (bands at 93 k-points) on 16 vCPUs (AMD EPYC).", "r²SCAN single point with band energies (26 atoms, 36 k-points, bands at 10 k-points): 14 s on 4 vCPUs (Intel Xeon).", "r²SCAN+SOC single point with band energies (26 atoms, 36 k-points, with a search for the band edges over many further k-points): 36 s on 16 vCPUs (AMD EPYC).", "Together these used 24 vCPU-minutes.", "Of these, the runs added for a study of the band edges with spin–orbit coupling (methods run: r²SCAN, r²SCAN+SOC) used 19 vCPU-minutes.", "A calculation may also rest on runs that weren't added for it."]}}